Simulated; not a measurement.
{"formula": "Sr8PdGa2", "space_group": "C2/m", "property": "magnetic ground state among collinear orders", "method": {"name": "r²SCAN", "program": "dft", "known_error": "On metals with no moment on V to Ni or in an f shell in our tests, it told rightly whether a magnet has a net moment or is an antiferromagnet in 4 of 7, gave moments to 7 of 18 that have no magnetic order, and made weak magnets' moments several times too large. Its competing phases and elements may have used any of our builds. Put on one zero, their energies agreed within 0.13 meV per atom in nine of ten, but about one magnetic run in fifty ended in another state."}, "notes": ["The moments are spins alone, and a site's is that within a sphere whose radius is about 0.4 of its atom's shortest bond.", "This is the lowest state found from two collinear starts."], "caution": "Some of these results are doubtful; see the notes after them.", "structure": {"cell": {"a": 20.135, "b": 5.559, "c": 7.667, "beta": 106.26}, "sites": [["Sr", "4i", 0.0937, 0, 0.4271], ["Sr", "4i", 0.163, 0, 0.9615], ["Sr", "4i", 0.289, 0, 0.6832], ["Sr", "4i", 0.465, 0, 0.1961], ["Pd", "2a", 0, 0, 0], ["Ga", "4i", 0.3143, 0, 0.2851]], "relaxed_in": "r²SCAN", "starting_structure": "a calculated one from the Alexandria database"}, "values": {"magnetic_order": "ferromagnetic", "kind_of_order_is_decided_in_this_method": false, "net_moment_μB_per_formula_unit": 0.5, "magnetisation_T": 0.014, "site_moments_μB": {"Ga": 0.04}, "spin_polarisation_at_fermi_level_percent": -10}, "ground_state": {"method": "r²SCAN", "program": "dft", "energy_above_hull_meV_per_atom": 71}, "notes_on_the_results": {"notes": ["The polarisation is averaged over about 0.1 eV, and is negative since it favours the minority spin.", "The magnetic order is undecided, since no order with opposed spins was tried. The values are for parallel spins. DFT often gives a metal weak moments that the real one lacks, so this one's may not be real."]}}